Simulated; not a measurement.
{"film": "amorphous In–Hf–Zn oxide (In:Hf:Zn = 3:1:2)", "defect": "one H in an oxygen vacancy", "series": "Single H atoms in oxygen vacancies in amorphous In–Hf–Zn oxide (In:Hf:Zn = 3:1:2), from site to site", "method": "Plane-wave PAW DFT in our DFT code, at the one k-point (¼, ¼, ¼) and at the film's own fixed lattice. r²SCAN found the structures, with the middle of a smooth cutoff at 330 eV in the searches and then at 540 eV. HSE06, DD-PBE0 and HISS are single points at those structures, at 510 eV. DD-PBE0 has 1/ε∞ = 0.251 of exact exchange, by the film's calculated ε∞, and HISS is a double range-separated hybrid. An even number of electrons was relaxed without spin, and then tested for a lower magnetic state in r²SCAN, but in the hybrids only at saddles with a narrow gap. \"HSE06, relaxed\" is no single point, but has each structure converged again in HSE06. At each charge DFT relaxed starting structures about the site, and for a full shell that stayed there a learned potential proposed more. The lowest form at the site was taken, which needn't be the lowest in the cell. Where hops were searched, it then settled, step by step, into any lower minimum that it reaches with its electrons kept, either over less than 0.2 eV or, if that minimum is no hop away, by a way no higher than its lowest hop. Values are for the settled form unless they say otherwise. Only forms with the H on metal were searched, and a hydroxyl beside trapped electrons may lie lower, as one did by 1.1 eV in r²SCAN in a cell of amorphous SnO₂. Further electrons count as the defect's if a metal within 4.2 Å of the H has a good share of them, so their trap may be a new bond beside it. Some starts at −1 moved metals, an O or the H by 1 to 3 Å to make room for one, and how fast such a form arises is unknown. The learned potential followed up only the first round of those starts, and only where that gave a new or lower form. A formation energy has the Fermi level at the conduction edge, counts O from ½O₂ and H from ½H₂ at rest, and has Kumagai and Oba's correction for a charge's images. A level (q/q′) is the Fermi level at which those charges tie. Levels are counted from the same method's conduction edge in the perfect cell, with its atoms at rest, so a negative one is in the gap and a positive one in the band. That edge is at Γ, from a 2×2×2 mesh. Electrons that spread over more than a quarter of the atoms are the band's, and give no value. Atoms' shares and charges, lengths and harmonic wavenumbers are r²SCAN's. A free energy adds the ideal gas and three modes for each atom that comes or goes, and no other change in the film's vibrations or edges. To see whether the glass itself had relaxed, each full shell's form was undone, with any missing O put back in the best of up to 25 holes. A form one hop away wasn't, and may include such a gain. It's the end of one of the lowest few hops, and others may end lower. A metal counts as bonded to O and to H within 2.65 and 2.45 Å for In, 2.75 and 2.45 Å for Hf and 2.5 and 2.25 Å for Zn. A bond to O is broken or made if it passes that by 0.15 Å on both sides. Coordinates are in Å from the O, the vacant site, the H or the middle of two H.", "film's_making": "The film is modelled by 6 cubic and periodic cells of 145 atoms, with no surface and no hydrogen of their own. They're fully oxidised (In at +3, Hf at +4, Zn at +2), so no cation dopes them, and they have no carriers. A learned potential cooled each from a melt, at 30 K/ps from 1,900 to 700 K, at no pressure. Its cations began mixed at random, and cells so small can't show whether they would separate. 1 more of this film's cells was dropped for beginning to crystallise. r²SCAN relaxed the cells to zero pressure, though a cube keeps a shear stress, mostly of 1 to 2 GPa, and aged them: it put a vacancy (neutral, and +2) or a proton at each O, or a hydride beside each metal atom, relaxed, undid that and relaxed again, and kept forms that were over 0.04 eV lower with no O–O or metal–metal bond. A wider search can still find lower ones. A sputtered or ALD film isn't made so, and its structure may differ.", "known_errors": "A random sample of defects was repeated, across some tens of amorphous oxides of In or Sn with various other cations. At the same structures, 34 r²SCAN levels differed in VASP by 0.03 eV, and 70 formation energies by 0.05 (root mean squares; 2 and 4% of the gap). From each method's conduction edge, 136 levels lay on average 0.53 eV higher in r²SCAN than in the RPA with G₀W₀'s edge, and 0.38 higher in HSE06 (20 and 14% of G₀W₀'s gap). DD-PBE0's and HISS's differed from the RPA's by 2 and 4% of it (root mean squares), though their gaps are 19 and 23% wider. None of those was a one-electron level, or that of a hydroxyl's own search. The following tests are of the same methods in amorphous In–Ga–Zn oxides, and not in this film. At 34 sites r²SCAN's search was repeated with twice the effort and another seed. Of their 60 forms, 49 kept their energy within 0.05 eV. Seven came out lower, by up to 0.4 eV (about 30% of r²SCAN's gap), and four higher, by up to 0.75. Forms in five compositions were relaxed again in cells eight times as large, in r²SCAN at the lower cutoff and with no new search. Some bare vacancies then gave their electrons to the band, and fell by 0.4 to 1.5 eV (30% of r²SCAN's gap or more), so the small cell can hold forms that a film wouldn't. They were all three neutral ones whose filled level lay within 0.3 eV of the conduction edge, three of 13 from there to 0.7, and seven of nine at +1 within 0.6, but none of 13 deeper forms. With electrons kept at the defect, 39 levels moved by 0.05 eV (root mean square; 4% of that gap), and 81 formation energies by 0.06, but 20 others, in which more than five atoms move over 0.5 Å, by 0.18 (15%). Those tests were made before starts that rearrange the film were added at −1. With about twice the starts, that form's energy then stayed within 0.05 eV at 11 of 16 sites, fell at two, by up to 0.7 eV (about half of r²SCAN's gap), and rose at three, by up to 0.5. In cells eight times as large, 20 forms with two electrons trapped beside one H were relaxed again too. Five of the nine whose filled level lay over r²SCAN's conduction edge or within 0.3 eV of it gave them to the band, but none of 11 deeper ones. With their electrons kept, their levels moved by 0.05 eV (root mean square; 3% of r²SCAN's gap).", "lab_check": "Nothing that this method gives for defects in this film has been checked against measurements. Against six measured amorphous oxides with Sn or Mg, HSE06's gaps were on average 31% too narrow, and HISS's and DD-PBE0's 12 and 15% off (root mean squares). What follows is of the same method in oxides of In, Ga and Zn alone. We found no measured thermodynamic level or formation energy of this defect in an amorphous film, so those and their trends with composition are unchecked. In crystalline ZnO, r²SCAN makes H on an O site a shallow donor, as is observed. Five of hydrogen's harmonic wavenumbers in crystalline ZnO and In₂O₃ were 5.3% from measured ones in r²SCAN (root mean square, with the stretches' anharmonicity taken out), which just misses our bar of 5%. This defect's two were 8% low and 5% high. HSE06's gap of amorphous InGaZnO₄ is 21% under measured ones, and DD-PBE0's and HISS's are 8 to 9% over.", "cell": {"atoms": "In30 Hf10 Zn20 O85", "side_Å": 12.29, "film's_density_g/cm³": 7.16}, "site": "cell 3, site 84 (In2Hf2), an O that was chosen at random, apart from its cell's others", "that_O_in_the_perfect_film": {"its_metals_(and_how_many_O_each_has)": "Hf at 2.09 Å (6 O), Hf at 2.23 Å (6 O), In at 2.27 Å (6 O), In at 2.34 Å (6 O)", "Bader_charge_e": -1.38, "electron's_potential_energy_over_the_mean_at_O_eV": -0.13, "atoms_within_3.5_Å_xyz": "O 0.00 0.00 0.00; Hf -2.07 -0.19 0.21; Hf 0.73 -1.57 1.40; In 1.22 1.70 0.86; In 1.63 -0.46 -1.61; O -1.37 -1.63 1.50; O 1.26 0.09 2.34; O -2.14 0.74 -1.63; O 2.75 0.76 -0.27; Zn -0.63 2.04 -1.97; O 0.34 -2.03 -2.18; O 2.21 -2.03 0.02; O 0.92 2.87 -1.07; O 0.75 1.03 -2.93; O -2.59 1.24 1.47; O -2.55 -1.85 -1.04; In -1.57 -1.21 -2.79"}, "cell's_gap_eV": {"r²SCAN": 1.62, "HSE06": 2.64, "DD-PBE0": 3.35, "HISS": 3.54, "HSE06, relaxed": 2.7}, "calculated_static_permittivity_in_the_correction": 17.2, "charges": [{"charge": "+1", "starting_structures": "28", "hydrogen_is": "H on metal", "hydrogen": [{"nearest_O_Å": 2.436, "its_metals": "In at 1.85 Å (5 O), Hf at 2.10 Å (5 O)", "Bader_charge_e": -0.54}], "from_the_chosen_site_Å": 0.83, "film's_change": {"furthest_move": "O by 1.70 Å", "move_over_0.5_Å": "8 O, 1 Hf and 1 Zn", "bonds_broken": "5 In–O, 1 Hf–O and 2 Zn–O", "bonds_made": "4 In–O, 2 Hf–O and 2 Zn–O"}, "atoms_within_3.5_Å_xyz": "H 0.00 0.00 0.00; In 1.32 0.97 0.85; Hf -1.85 -0.95 0.25; Zn -0.41 1.36 -1.92; O -1.87 -0.04 -1.57; O -0.51 -2.21 0.98; In 1.79 -1.17 -1.63; O 1.13 2.24 -1.07; O 1.73 -0.77 2.17; O -2.40 0.48 1.54; O 2.91 0.02 -0.22; O 0.01 2.60 1.51; O 0.95 0.31 -2.87; O 0.33 -2.65 -2.07", "H's_wavenumbers_cm⁻¹": [1620, 815, 572], "formation_energy_eV": {"r²SCAN": 3.63, "HSE06": 3.52, "DD-PBE0": 3.85, "HISS": 4.04, "HSE06, relaxed": 3.54}, "of_which_the_images'_correction_in_r²SCAN_eV": 0.02, "to_add_for_a_free_energy_eV": {"note": "Those two gases can't be in equilibrium together. In H₂, water sets a far lower potential for O, which wasn't calculated."}}, {"charge": "0", "starting_structures": "10, of which 9 gave electrons to the conduction band and 1 trapped their charge elsewhere in the film", "no_form": "r²SCAN found none here, and the hybrids weren't tried."}, {"charge": "−1", "starting_structures": "109, of which 68 gave electrons to the conduction band, 4 trapped their charge elsewhere in the film and 9 went to another place or bonding", "hydrogen_is": "H on metal", "hydrogen": [{"nearest_O_Å": 2.394, "its_metals": "In at 1.86 Å (5 O), Hf at 2.09 Å (5 O), Zn at 2.19 Å (4 O)", "Bader_charge_e": -0.56}], "trapped_electrons": {"of_the_highest_filled_level": "In with 3 O has 35% (and gains 1.01 e)"}, "from_the_chosen_site_Å": 0.84, "film's_change": {"furthest_move": "O by 2.05 Å", "move_over_0.5_Å": "9 O, 1 Zn and 1 In", "bonds_broken": "5 In–O and 2 Zn–O", "bonds_made": "3 In–O, 1 Hf–O and 2 Zn–O"}, "atoms_within_3.5_Å_xyz": "H 0.00 0.00 0.00; In 1.46 0.85 0.77; Hf -1.85 -0.89 0.39; Zn -0.29 1.19 -1.81; O -1.97 0.09 -1.36; O -0.61 -2.17 1.24; O 1.29 2.17 -1.01; O 1.57 -0.78 2.24; O 0.23 2.46 1.43; O -2.14 0.40 1.93; O 3.01 -0.15 -0.35; In 2.09 -1.32 -1.90; O 1.16 0.32 -2.87; O 1.87 -2.69 -0.24; In -0.85 -2.04 -2.59; Hf 1.37 -2.67 1.71", "H's_wavenumbers_cm⁻¹": [1611, 835, 608], "trapped_electrons'_Kohn–Sham_level_eV": {"r²SCAN": -0.43, "HSE06": -0.94, "DD-PBE0": -1.62, "HISS": -1.4, "HSE06, relaxed": -1.07}, "formation_energy_eV": {"r²SCAN": 5.0, "HSE06": 4.42, "DD-PBE0": 4.12, "HISS": 4.31, "HSE06, relaxed": 4.37}, "of_which_the_images'_correction_in_r²SCAN_eV": 0.04, "to_add_for_a_free_energy_eV": {"note": "Those two gases can't be in equilibrium together. In H₂, water sets a far lower potential for O, which wasn't calculated."}}], "level_(+1/−1)_from_the_conduction_edge_eV": {"r²SCAN": 0.69, "HSE06": 0.45, "DD-PBE0": 0.13, "HISS": 0.13, "HSE06, relaxed": 0.41}, "stable_charge_at_the_conduction_edge,_before_any_hop": {"r²SCAN": "+1", "HSE06": "+1", "DD-PBE0": "+1", "HISS": "+1", "HSE06, relaxed": "+1"}, "those_methods_agree_on_it": true, "formation_energy_of_this_site's_vacancy_with_no_H,_before_any_settling_elsewhere,_by_charge_eV": {"+2": {"r²SCAN": 3.17, "HSE06": 3.39, "DD-PBE0": 4.03, "HISS": 4.58, "HSE06, relaxed": 3.46}, "0": {"r²SCAN": 4.53, "HSE06": 3.99, "DD-PBE0": 4.01, "HISS": 4.09, "HSE06, relaxed": 3.99}}, "energy_of_filling_it_from_H₂,_for_each_H,_with_electrons_at_the_conduction_edge_eV": {"from charge 0 to +1": {"r²SCAN": -0.91, "HSE06": -0.47, "DD-PBE0": -0.17, "HISS": -0.04, "HSE06, relaxed": -0.45}, "from charge +2 to +1": {"r²SCAN": 0.46, "HSE06": 0.13, "DD-PBE0": -0.19, "HISS": -0.53, "HSE06, relaxed": 0.09}}, "notes": ["At charge +1, the film doesn't go back once the defect is undone, but in r²SCAN stays 0.38 eV over where it began.", "At charge −1, a start whose charge was trapped further off, and so doesn't count as this defect's, lay 0.4 eV lower in the search.", "At charge −1, a start in which the vacancy or its H went to another place or bonding lay 0.8 eV lower in the search.", "At charge −1, the film doesn't go back once the defect is undone, but in r²SCAN stays 0.46 eV over where it began."], "note_on_the_runs": "A run of rough relaxations has up to four, with the time of all and the steps of the longest.", "run_times": ["rough r²SCAN relaxations of a search, in our DFT code, 79 runs (145 atoms): 65 to 2,914 s each on 4 vCPUs (AMD EPYC, AMD EPYC 9755, Intel Xeon).", "relaxations with a learned potential, and not DFT, 2 runs (145 atoms): 7 to 10 s each on one shared H100.", "r²SCAN relaxation and single point, in our DFT code, 6 runs (145 atoms): 194 to 652 s each on 8 vCPUs (AMD EPYC, AMD EPYC 9755, Intel Xeon).", "single points in HSE06, DD-PBE0, HISS, with the search for lower states, in our DFT code, 4 runs (145 atoms): 45 to 64 s each on one H100.", "HSE06 relaxation and single point, in our DFT code, 4 runs (145 atoms): 23 to 38 s each on one H100.", "r²SCAN force constants by finite differences, in our DFT code, 3 runs (145 atoms): 174 to 384 s each on 8 vCPUs (AMD EPYC, AMD EPYC 9755, Intel Xeon).", "the molecule O₂ in each method, in our DFT code (2 atoms): 559 s on 8 vCPUs (Intel Xeon).", "the molecule H₂ in each method, in our DFT code (2 atoms): 128 s on 8 vCPUs (AMD EPYC).", "single points in r²SCAN, HSE06, DD-PBE0, HISS, with the search for lower states, in our DFT code (145 atoms): 148 s on one H100.", "single points in HSE06, with the search for lower states, in our DFT code (145 atoms): 39 s on one H100."]}